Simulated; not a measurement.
{"title": "A matched pair for the selective deposition of Ru: Ru(tmm)(CO)₃, with nPrCOOH as the inhibitor, on Cu(111) and on SiOCH", "precursor": "Ru(tmm)(CO)₃ [tricarbonyl(trimethylenemethane)ruthenium]", "inhibitor": "nPrCOOH [butanoic acid]", "co-reactant": "H₂ [hydrogen]", "series": ["Selective deposition: Ru(tmm)(CO)₃ [tricarbonyl(trimethylenemethane)ruthenium], after each inhibitor, on two surfaces. The first is bare Cu(111), and the second is methylated amorphous SiO₂ (a model of SiOCH), with 2.8 Si–CH₃ and 1.4 OH per nm²"], "method": "Plane-wave PAW DFT, on periodic slabs. Learned potentials quenched any glass and proposed the poses and paths, and r²SCAN+rVV10 refined the lowest, so it gives the structures, bond lengths and charges. The other functionals' energies are single points on those structures, with hybrids only where the slab has a gap. A lower pose or path may exist, and only a few sorts of first reaction were searched. On a layer those were up to three sorts at what is left of the surface, and one attack on the inhibitor.", "known_errors": "Such calculations failed our test of whether they predict a measured selectivity. A kinetic rule, which we fixed beforehand, turned their energies into a call of growth on one surface, on the other, or with no selectivity. It was right for 22 of 50 published cases (44%), where always saying “no selectivity” is right for 25. Of the 25 selective cases it got 6 and had 3 backwards, and it called 9 of the other 25 selective. Where all the functionals agreed it was right for 19 of 38. On 24 further cases it got 11, as does that same guess. This tests the slabs, the energies and that rule together, and says nothing of any one energy's accuracy. The simpler comparisons of rates that are given here weren't tested themselves, and neither they nor the methods' agreement should be read as a forecast of whether or where a film grows. Each surface is one small, ideal patch, which is taken to stay as it is. A rate is that of the most reactive site that was found, however scarce, so a face with few such sites can seem as reactive as one with many. Steps, grain boundaries, dirt, later reactions, the precursor's decomposition in the gas and the growth of nuclei are left out, so a ratio of first steps' rates isn't a film's selectivity. This method's transition states missed our check against measurements: r²SCAN+rVV10 put 18 of 19, mostly of small molecules on silicon and metals, lower against the gas than experiments do, and was off by 0.38 eV on average (76% of their mean size, or 3.7 decades in a rate at 250 °C), and rev-vdW-DF2 by 0.30 eV (59%). A second check judged r²SCAN+rVV10's mean errors by pass marks that we fixed beforehand. Its measurements are mostly of small molecules, and its desorptions mostly of weakly bound ones, near 200 K. The 55 free-energy barriers to desorption from metals were 22% off, mostly too high, which passes, but is no better than guessing one value for all (rev-vdW-DF2 was 30% off, mostly too low, and misses). Without Au and Ag r²SCAN+rVV10's error is 32%, which would miss. The 31 on bare oxides and graphite were 18% off, which passes (rev-vdW-DF2 was 29% off, and misses). The 20 prefactors of desorption were 1.5 decades off, mostly too high, which only just passes, but is no better than guessing one value for all. The 16 free-energy barriers to a first reaction on metals were 26% off, mostly too low, which misses (rev-vdW-DF2 was 26% off, mostly too low, and misses). The 14 free-energy barriers to a layer's decomposition on metals were 51% off, mostly too high, which misses, and is no better than guessing one value for all (rev-vdW-DF2 was 50% off, and misses). The worst was four times too high, in a perfect layer that left its fragments no free site, and 3 more layers gave no value. The 10 chances that a precursor reacts at a collision were 4.2 decades off, too high in 8, which misses, and is no better than guessing one value for all (rev-vdW-DF2 was 4.0 decades off, too high in 8, and misses). About half of those references are our estimates from the dose that saturates a face, whereas the calculation is for its best site. The 12 chances that H₂ or CH₄ reacts at a collision with a metal were 1.6 decades off, too high in 12, which passes (rev-vdW-DF2 was 1.0 decades off, too high in 10, and passes). The 43 full layers' densities were 27% off, which misses. On metals the outcome was right for 42 of 43 molecules that react on heating, and 18 of 27 that leave whole, which misses. Another 5 of its slowest cases hadn't ended. No rate was checked for a precursor of Mo, Ru or Hf, on a native oxide, or for any precursor on a layer. The SiOCH slab may not be in its lowest form. ", "definitions": "Energies are electronic ones, in eV, with no zero-point term. A binding energy, a top and a reaction energy count from the surface and the molecule apart, and are negative where they lie lower. A reaction's top is its highest saddle, or what stands in for one, and its products may lie higher still. Its barrier is that top above the whole molecule's bound state, as it's given. No barrier was searched between that state and the gas or a path's start, so the desorption barrier is taken as the binding's size. A reaction's values are those of the site where its path was followed, and its product may lie lower at another. A table of the fastest reaction's rates takes each method's own fastest at each temperature. But on a layer each reaction's way in from the gas was followed too, and gives the top where it's the harder step. A layer's loss counts from the intact layer, with any co-reactant apart. It's that of one of the better-held molecules, so a weaker one may go sooner, and the last ones later. A method that has no value for it is given r²SCAN+rVV10's in the fates. Those and the uptakes are a freshly dosed layer's, before any co-reactant. A star marks what is bound to the surface, and ·H a molecule or ligand that has taken up a hydrogen.", "rates": {"about": "Rates are by transition-state theory, from each named method's energies on r²SCAN+rVV10's structures, with a value for each temperature. The spread is the range of the methods' logarithms. rev-vdW-DF2 and optB88-vdW are close kin, so their agreement shows little. Gases are ideal, with their translation, rigid rotation, symmetry number and spin. Calculated vibrations are r²SCAN+rVV10's harmonic ones, of the whole molecule and of the surface's light atoms that it engages. A small imaginary one counts as real, and any under 50 cm⁻¹ is raised to that. Estimated vibrations come from a rule of ours, which turns a gas's rigid motions into soft vibrations and is fitted to calculated ones, so their prefactors are only typical ones. On 919 calculated states, most of them outside that fit, it misses the free energy's thermal part by 12% on average (about 13-fold in a rate at 280 °C), and by far more with bulky ligands, so it's shifted to match a like calculated state where there is one. For a bulky precursor that is bonded or reacting on an insulator's layer, that shift instead comes from fits of ours to how tightly its structure is held, made on about 4,000 calculated states. With each face left out in turn, they miss those states' thermal part by 5% on average (about threefold in a rate at 250 °C). They're less sure in the most crowded states, and at a top that is no saddle. On a conductor's layer the same fits are used, and are less sure, since they were made on insulators. They're corrected there by half of their mean miss on the clean face, for that precursor or else for others. Every site is taken to cover 0.2 nm², to match the calculated one, to ignore its neighbours and to trap each molecule that strikes it while it's empty. Desorption follows from that by detailed balance. “At once” marks a constant over kT/h, about 10¹³ s⁻¹, where this theory fails and no spread is given. A reaction's rate is how fast an unreacted site is converted for good, if that were its only reaction. A product can fall back until its by-product leaves, or until a further step uses it up, which is assumed to take a second. Only the time that a site spends unreacted is counted, unless a reaction's note says otherwise, so a rate can exceed that step's. A layer's group that leaves as a molecule counts as lost only once it's in the gas. An H atom that splits off an arriving molecule on a metal is assumed not to return. The rate includes the wait for a molecule, so it can't exceed the collisions, and methods that all reach that limit may still differ on the barrier. Tunnelling, other conformers and a weakly bound molecule's free gliding are left out, so the spread isn't the whole error. These are single steps on an ideal face, and not rates of growth.", "celsius": [150, 250, 350], "pressures_Pa": {"precursor": 10, "inhibitor": 100, "co-reactant": 100}}, "surfaces": {"Cu(111)": {"is": "bare Cu(111)", "work_function_eV": {"r²SCAN+rVV10": 4.93}}, "SiOCH": {"is": "methylated amorphous SiO₂ (a model of SiOCH), with 2.8 Si–CH₃ and 1.4 OH per nm²", "note": "This is one patch of 1.5 nm² of one glass, whose sites differ from each other and from other patches'. It has strained small rings, and hollows about 5 Å deep. Its methyls are all on top, where a real low-k film also has them inside, and often pores.", "slab's_band_edges_from_the_vacuum_eV": {"r²SCAN+rVV10": {"highest_filled": -7.73, "lowest_empty": -1.43}, "HSE06-D3(BJ)": {"highest_filled": -8.57, "lowest_empty": -1.24}}}}, "precursor_on_the_clean_surfaces": {"Cu(111)": {"cell": "0.88 nm², 64 atoms before the gas, 4×4 k-points and 540 eV", "doubts": ["Some of these results are doubtful; see the notes after them."], "whole_molecule": {"held_by": "3 bonds between its C and the face's Cu and 3 bonds between its Ru and the face's Cu", "shortest_distances_Å": {"its C to the face's Cu": 1.97, "its Ru to the face's Cu": 2.8}, "its_most_stretched_bond": "Ru–C, by 7%", "bader_charge_of_the_bound_molecule_e": -0.49, "binding_energy_eV": {"r²SCAN+rVV10": -0.74, "rev-vdW-DF2": -0.19, "optB88-vdW": -0.2, "spread": "0.55 eV (74%)"}, "vibrations": "calculated", "desorption": {"log10_prefactor_per_second_at_250_C": 18.4, "log10_rate_constant_per_second": {"r²SCAN+rVV10": [10.4, 11.9, 12.9], "rev-vdW-DF2": ["at once", "at once", "at once"], "optB88-vdW": ["at once", "at once", "at once"]}}}, "fastest_reaction_by_r²SCAN+rVV10_at_250_C": {"equation": "Ru(tmm)(CO)₃ → Ru(tmm)(CO)₂* + CO*", "doubts": ["Its top is the highest structure on the lowest way through all that DFT's search calculated, and may be no true saddle.", "Some of these results are doubtful; see the notes after them."], "sort": "scission of its Ru–CO bond", "lengths_at_its_top_Å": {"Ru–C, parting": 2.1}, "bader_charge_of_the_gas's_atoms_at_its_end_e": -0.65, "reaction_energy_eV": {"r²SCAN+rVV10": -1.67, "rev-vdW-DF2": -1.08, "optB88-vdW": -1.12, "spread": "0.59 eV (35%)"}, "vibrations": "calculated", "log10_prefactor_per_second_at_250_C": 13.4, "notes_on_the_results": {"doubts": ["An approximate top stands in for its transition state, so its rate is rough. By r²SCAN+rVV10 at 250 °C its product mostly falls back, so its rate rests on the assumed further step, and would be higher if that is quicker, as when its parts move apart on the metal or one of them desorbs."]}}, "other_reactions": [{"equation": "Ru(tmm)(CO)₃ → Ru(CO)₃* + tmm*", "doubts": ["Some of these results are doubtful; see the notes after them."], "r²SCAN+rVV10": {"reaction_energy_eV": -1.66}, "notes_on_the_results": {"doubts": ["At 250 °C its product mostly falls back.", "One of its bonds parts where no saddle was located, so its saddle is that of another stage.", "Its saddle is very loose, or another motion's.", "On its path the molecule comes near its periodic image, so the values include that contact."]}}, {"equation": "Ru(tmm)(CO)₃ → C₇H₅O₃Ru* + H*, by C–H scission", "r²SCAN+rVV10": {"reaction_energy_eV": -0.54}}], "notes_on_the_results": {"doubts": ["The lowest pose, at -1.38 eV in r²SCAN+rVV10, has one of the molecule's own bonds open. It isn't taken as the bound molecule, as a reaction's path opens such a bond on its way. That can be easy, and a molecule that settles in that pose is held more firmly, and may face higher barriers, than is given."]}}, "SiOCH": {"cell": "1.45 nm², 109 atoms before the gas, 1×1 k-points and 540 eV", "whole_molecule": {"held_by": "1 hydrogen bond between its O and the face's H", "shortest_distances_Å": {"its O to the face's H": 2.1}, "bader_charge_of_the_bound_molecule_e": 0.0, "binding_energy_eV": {"r²SCAN+rVV10": -0.62, "rev-vdW-DF2": -0.55, "optB88-vdW": -0.78, "HSE06-D3(BJ)": -0.7, "ωB97M-V": -0.64, "spread": "0.23 eV (37%)"}, "vibrations": "calculated", "desorption": {"log10_prefactor_per_second_at_250_C": 17.4, "log10_rate_constant_per_second": {"r²SCAN+rVV10": [11.4, 12.6, "at once"], "rev-vdW-DF2": [12.3, "at once", "at once"], "optB88-vdW": [9.5, 11.0, 12.0], "HSE06-D3(BJ)": [10.5, 11.8, 12.7], "ωB97M-V": [11.2, 12.4, "at once"], "spread": [2.8, null, null]}}}, "fastest_reaction_by_r²SCAN+rVV10_at_250_C": {"equation": "O–H* + Ru(tmm)(CO)₃ → O–Ru(CO)₃(tmm·H)*", "doubts": ["Some of these results are doubtful; see the notes after them."], "sort": "addition of the face's O–H to its tmm ligand and its Ru", "lengths_at_its_top_Å": {"O–H, parting": 0.99, "H–C, forming": 1.87, "Ru–O, forming": 2.7}, "bader_charge_of_the_gas's_atoms_at_its_end_e": 0.73, "reaction_energy_eV": {"r²SCAN+rVV10": -0.94, "rev-vdW-DF2": -0.77, "optB88-vdW": -1.09, "HSE06-D3(BJ)": -0.95, "ωB97M-V": -1.05, "spread": "0.32 eV (34%)"}, "vibrations": "calculated", "log10_prefactor_per_second_at_250_C": 13.0, "notes_on_the_results": {"doubts": ["By r²SCAN+rVV10 at 250 °C its product mostly falls back, so its rate rests on the assumed further step, and would be higher if that is quicker.", "Its saddle is very loose, or another motion's.", "Its reaction energy is that of a lower form of the product, to which no way was calculated."]}}, "other_reactions": [{"equation": "Ru(tmm)(CO)₃ → Ru(tmm)(CO)₂* + CO", "r²SCAN+rVV10": {"reaction_energy_with_the_by_product_in_the_gas_eV": 1.17}}]}}, "inhibitor_on_the_clean_surfaces": {"Cu(111)": {"cell": "0.88 nm², 64 atoms before the gas, 4×4 k-points and 540 eV", "whole_molecule": {"held_by": "1 bond between its O and the face's Cu", "shortest_distances_Å": {"its O to the face's Cu": 2.07}, "bader_charge_of_the_bound_molecule_e": -0.05, "binding_energy_eV": {"r²SCAN+rVV10": -0.82, "rev-vdW-DF2": -0.58, "optB88-vdW": -0.69, "spread": "0.24 eV (29%)"}, "vibrations": "calculated", "desorption": {"log10_prefactor_per_second_at_250_C": 16.8, "log10_rate_constant_per_second": {"r²SCAN+rVV10": [7.9, 9.7, 10.8], "rev-vdW-DF2": [10.8, 11.9, 12.7], "optB88-vdW": [9.5, 10.9, 11.9], "spread": [2.9, 2.2, 1.9]}}}, "fastest_reaction_by_r²SCAN+rVV10_at_250_C": {"equation": "nPrCOOH → C₄H₇O₂* + H*, by O–H scission", "doubts": ["Some of these results are doubtful; see the notes after them."], "sort": "scission of its O–H bond", "lengths_at_its_top_Å": {"O–H, parting": 1.47}, "bader_charge_of_the_gas's_atoms_at_its_end_e": -0.96, "vibrations": "calculated", "log10_prefactor_per_second_at_250_C": 12.8, "notes_on_the_results": {"doubts": ["By r²SCAN+rVV10 at 250 °C its H could return within a second, so its rate holds only if that H is carried off.", "Its reaction energy is that of a lower form of the product, to which no way was calculated."]}}, "other_reactions": [{"equation": "nPrCOOH → C₄H₇O₂* + H*, by C–H scission", "doubts": ["Some of these results are doubtful; see the notes after them."], "notes_on_the_results": {"doubts": ["Its reaction energy is that of a lower form of the product, to which no way was calculated."]}}]}, "SiOCH": {"cell": "1.45 nm², 109 atoms before the gas, 1×1 k-points and 540 eV", "whole_molecule": {"held_by": "1 hydrogen bond between its O and the face's H and 1 hydrogen bond between its H and the face's O", "shortest_distances_Å": {"its O to the face's H": 1.73, "its H to the face's O": 1.87}, "bader_charge_of_the_bound_molecule_e": 0.01, "binding_energy_eV": {"r²SCAN+rVV10": -0.97, "rev-vdW-DF2": -0.91, "optB88-vdW": -1.12, "HSE06-D3(BJ)": -1.0, "ωB97M-V": -0.97, "spread": "0.21 eV (22%)"}, "vibrations": "calculated", "desorption": {"log10_prefactor_per_second_at_250_C": 17.9, "log10_rate_constant_per_second": {"r²SCAN+rVV10": [7.7, 9.6, 11.0], "rev-vdW-DF2": [8.3, 10.1, 11.4], "optB88-vdW": [5.8, 8.1, 9.7], "HSE06-D3(BJ)": [7.3, 9.3, 10.7], "ωB97M-V": [7.6, 9.6, 10.9], "spread": [2.5, 2.0, 1.7]}}}, "fastest_reaction_by_r²SCAN+rVV10_at_250_C": {"equation": "OH* + nPrCOOH → C₄H₇O₂* + H₂O", "sort": "condensation of its O–H with the face's O–H group", "lengths_at_its_top_Å": {"O–H, parting": 1.16, "Si–O, parting": 1.79, "H–O, forming": 1.23, "Si–O, forming": 1.82}, "reaction_energy_with_the_by_product_in_the_gas_eV": {"r²SCAN+rVV10": -0.05, "rev-vdW-DF2": 0.0, "optB88-vdW": -0.19, "HSE06-D3(BJ)": -0.08, "ωB97M-V": -0.13, "spread": "0.19 eV"}, "desorption_barrier_of_the_by_product_eV": {"r²SCAN+rVV10": 0.4, "rev-vdW-DF2": 0.37, "optB88-vdW": 0.43, "HSE06-D3(BJ)": 0.4, "ωB97M-V": 0.37, "spread": "0.06 eV (15%)"}, "vibrations": "calculated", "log10_prefactor_per_second_at_250_C": 12.1}, "other_reactions": [{"equation": "nPrCOOH → C₄H₇O₂* + H*, by O–H scission, opening one of the face's Si–O bonds", "doubts": ["Some of these results are doubtful; see the notes after them."], "notes_on_the_results": {"doubts": ["At 250 °C its product mostly falls back.", "Its reaction energy is that of a lower form of the product, to which no way was calculated."]}}]}}, "inhibitor_layers": {"Cu(111)": {"form": "a layer of C₄H₇O₂ from nPrCOOH, held by O–Cu bonds (nPrCOOH → C₄H₇O₂* + ½ H₂)", "molecules_in_the_cell": 9, "molecules_per_nm2": 6.1, "height_Å": 6.7, "bonds_to_the_face": {"O–Cu": {"for_each_molecule": 2.4, "mean_Å": 2.04}}, "share_of_the_face_hidden_from_above": 1.0, "widest_opening_from_above_Å": 0.2, "widest_opening_with_one_missing_Å": 2.0, "energy_of_adding_the_first_eV": {"r²SCAN+rVV10": -0.94, "rev-vdW-DF2": -0.63, "optB88-vdW": -0.78, "spread": "0.31 eV (33%)"}, "loss_by_heat": {"equation": "C₄H₇O₂* → C₄H₇O* + O*", "doubts": ["An acid's layer on a metal may also decompose by C–H scission, which wasn't searched, and so may go far sooner than this.", "Some of these results are doubtful; see the notes after them."], "reaction_energy_eV": {"r²SCAN+rVV10": 1.77, "rev-vdW-DF2": 1.84, "optB88-vdW": 1.86, "spread": "0.09 eV (5%)"}, "vibrations": "calculated and estimated", "log10_rate_of_crossing_its_top_per_molecule_per_second": {"r²SCAN+rVV10": [-12.6, -7.7, -4.3], "rev-vdW-DF2": [-12.4, -7.5, -4.2], "optB88-vdW": [-12.5, -7.6, -4.2], "spread": [0.2, 0.2, 0.1]}, "notes_on_the_results": {"doubts": ["By r²SCAN+rVV10 at 250 °C its product mostly falls back, so its rate of crossing is an upper limit on its decomposing by this path.", "In C₄H₇O₂* → C₄H₇O* + O* nothing was followed to the gas. Its products lie where the path ended, which may be far above their lowest places. So the molecule may decompose nearly as fast as it crosses that top."]}}}, "SiOCH": {"form": "a layer of C₄H₇O₂ from nPrCOOH, held by O–Si bonds, in place of some of the face's OH (nPrCOOH + OH* → C₄H₇O₂* + H₂O)", "doubts": ["Some of these results are doubtful; see the notes after them."], "molecules_in_the_cell": 1, "molecules_per_nm2": 0.7, "height_Å": 2.2, "bonds_to_the_face": {"O–Si": {"for_each_molecule": 1.0, "mean_Å": 1.66}}, "share_of_the_face_hidden_from_above": 0.2, "widest_opening_from_above_Å": 10.1, "face's_protons_left_in_the_cell": {"O–H": 1}, "energy_of_adding_the_first_eV": {"r²SCAN+rVV10": -0.14, "rev-vdW-DF2": -0.1, "optB88-vdW": -0.26, "HSE06-D3(BJ)": -0.16, "ωB97M-V": -0.21, "spread": "0.16 eV (114%)"}, "loss_by_H₂": {"equation": "C₄H₇O₂* + H₂ → nPrCOOH + H*", "reaction_energy_with_the_by_product_in_the_gas_eV": {"r²SCAN+rVV10": 1.22, "rev-vdW-DF2": 1.07, "optB88-vdW": 1.29, "HSE06-D3(BJ)": 1.11, "ωB97M-V": 1.23, "spread": "0.22 eV (18%)"}, "vibrations": "calculated", "log10_rate_per_molecule_per_second": {"r²SCAN+rVV10": [-14.4, -11.0, -8.7], "rev-vdW-DF2": [-13.9, -10.6, -8.4], "optB88-vdW": [-14.7, -11.3, -9.0], "HSE06-D3(BJ)": [-13.6, -10.4, -8.2], "ωB97M-V": [-16.5, -12.8, -10.2], "spread": [2.9, 2.4, 2.0]}}, "notes_on_the_results": {"doubts": ["Molecules in another form might fill that."]}}}, "precursor_on_a_full_layer": {"SiOCH": {"cell": "1.45 nm², with 120 atoms in the slab and its layer, 1×1 k-points and a cutoff of 540 eV", "whole_molecule": {"held_by": "no bond or hydrogen bond, going by distances", "shortest_distances_Å": {"its H to the face's Si": 2.94}, "height_of_its_Ru_above_the_undisturbed_layer's_highest_heavy_atom_Å": 1.0, "bader_charge_of_the_bound_molecule_e": -0.01, "binding_energy_eV": {"r²SCAN+rVV10": -0.57, "rev-vdW-DF2": -0.48, "optB88-vdW": -0.73, "HSE06-D3(BJ)": -0.63, "ωB97M-V": -0.59, "spread": "0.25 eV (44%)"}, "vibrations": "estimated", "desorption": {"log10_rate_constant_per_second": {"r²SCAN+rVV10": [12.1, "at once", "at once"], "rev-vdW-DF2": ["at once", "at once", "at once"], "optB88-vdW": [10.2, 11.6, 12.5], "HSE06-D3(BJ)": [11.3, 12.6, "at once"], "ωB97M-V": [11.8, 12.9, "at once"]}}}, "fastest_reaction_by_r²SCAN+rVV10_at_250_C": {"equation": "Ru(tmm)(CO)₃ → Ru(tmm)(CO)₂* + CO", "doubts": ["Some of these results are doubtful; see the notes after them."], "sort": "loss of its CO to the gas", "lengths_at_its_top_Å": {"Ru–C, parting": 2.79, "Ru–O, forming": 2.71}, "reaction_energy_with_the_by_product_in_the_gas_eV": {"r²SCAN+rVV10": 1.05, "rev-vdW-DF2": 1.13, "optB88-vdW": 0.86, "HSE06-D3(BJ)": 0.99, "ωB97M-V": 0.71, "spread": "0.42 eV (40%)"}, "desorption_barrier_of_the_by_product_eV": {"r²SCAN+rVV10": 0.19, "rev-vdW-DF2": 0.17, "optB88-vdW": 0.26, "HSE06-D3(BJ)": 0.21, "ωB97M-V": 0.2, "spread": "0.09 eV (47%)"}, "vibrations": "estimated", "log10_prefactor_per_second_at_250_C": 13.3, "notes_on_the_results": {"doubts": ["Its saddle wasn't followed down to the reactants and the products."]}}, "other_reactions": [{"equation": "O–H* + Ru(tmm)(CO)₃ → O–Ru(CO)₃(tmm·H)*", "notes_on_the_results": {"doubts": ["At 250 °C its product mostly falls back."]}}, {"equation": "[C₄H₇O₂]* + Ru(tmm)(CO)₃ → [C₄H₇O₂]Ru(tmm)(CO)₂* + CO, where the inhibitor's group is in square brackets", "doubts": ["Some of these results are doubtful; see the notes after them."], "r²SCAN+rVV10": {"reaction_energy_with_the_by_product_in_the_gas_eV": 1.12}, "notes_on_the_results": {"doubts": ["Its saddle wasn't followed down to the reactants and the products."]}}]}}, "precursor_on_a_layer_with_one_molecule_missing": {"Cu(111)": {"cell": "1.48 nm², with 212 atoms in the slab and its layer, 2×2 k-points and a cutoff of 540 eV", "not_searched": ["The clean face's reaction Ru(tmm)(CO)₃ → C₇H₅O₃Ru* + H*, by C–H scission wasn't searched here."], "whole_molecule": {"held_by": "no bond or hydrogen bond, going by distances", "shortest_distances_Å": {"its H to an inhibitor's H": 2.22}, "height_of_its_Ru_above_the_undisturbed_layer's_highest_heavy_atom_Å": 2.3, "bader_charge_of_the_bound_molecule_e": -0.01, "binding_energy_eV": {"r²SCAN+rVV10": -0.49, "rev-vdW-DF2": -0.32, "optB88-vdW": -0.54, "spread": "0.22 eV (45%)"}, "vibrations": "estimated", "desorption": {"log10_rate_constant_per_second": {"r²SCAN+rVV10": ["at once", "at once", "at once"], "rev-vdW-DF2": ["at once", "at once", "at once"], "optB88-vdW": [12.4, "at once", "at once"]}}}, "other_reactions": [{"equation": "Ru(tmm)(CO)₃ → Ru(tmm)(CO)₂* + CO*", "doubts": ["Some of these results are doubtful; see the notes after them."], "r²SCAN+rVV10": {"reaction_energy_eV": 1.24}, "notes_on_the_results": {"doubts": ["At 250 °C its product mostly falls back.", "Its saddle wasn't followed down to the reactants and the products.", "The search moved inhibitors by up to 2.8 Å across the face, and the energies include that. No barrier to those moves was calculated, so the layer may block more than this shows."]}}, {"equation": "Ru(tmm)(CO)₃ → Ru(CO)₃* + tmm*", "doubts": ["Some of these results are doubtful; see the notes after them."], "r²SCAN+rVV10": {"reaction_energy_eV": 0.81}, "notes_on_the_results": {"doubts": ["At 250 °C its product mostly falls back.", "Its saddle wasn't followed down to the reactants and the products.", "The search moved inhibitors by up to 2.0 Å across the face, and the energies include that. No barrier to those moves was calculated, so the layer may block more than this shows."]}}]}, "SiOCH": "The cell holds one molecule, so this is the clean surface."}, "comparison": {"about": "These are calculated steps on ideal slabs, and no forecast of whether or where a film grows, even where the methods agree. A rule that we built on such steps called 22 of 50 published cases of selective deposition rightly (44%), where always saying “no selectivity” gets 25. What follows comes from the same states as the rates above. The precursor's uptake is how often an empty site gains it for at least a second. Where the bound molecule stays that long, every collision is assumed to count, less any that a calculated saddle before that state turns back. Otherwise it's the collisions times the chance of its likeliest reaction that leaves its central atom there. It has a range where a product can fall back or carry that atom off, or where the whole molecule, if it ignored its neighbours, would fill most sites but leaves within a second, as the further step that uses that state up takes a second or no time. Where r²SCAN+rVV10 has a by-product leave within that second, its calculated exit is the further step, and gives no range. By our own criterion the inhibitor stays where a lone molecule takes the layer's form within 100 s at 100 Pa, and then can't return to the gas within a second. A form that loses an H to a metal, or an acidic one to a bare metallic nitride's N or a metal's adsorbed O (whose hop to the metal is assumed), stays instead unless it's over 0.2 eV uphill in free energy, with that H adsorbed or gone as H₂ at 0.1 Pa, and always where we lack the H's energy. The layer is then taken to be complete, unless heat removes one of its molecules, or takes one over the top of a scission on a metal (other than a β hydrogen's), within a second, which may only thin it, and the precursor then has no rate. Nor has it where a form that wouldn't last crosses such a top, or loses one of two fragments other than H, sooner than it returns to the gas. Otherwise, where no form stays the surface is taken to be clean, though a few molecules may still break there, and where only another form does, whose layer wasn't calculated, the precursor has no rate. A layer is full by our own cut-off on what a further molecule gains, and a missing molecule's site is as it was before the inhibitor came. Further bonds, cross-links and reactions of a molecule's leftover ligands are left out, and only a few sorts of loss were searched. A form that has given off a by-product is assumed not to return, though on a hydroxylated oxide it might, by taking a neighbouring OH's proton.", "the_inhibitor's_fate": {"Cu(111)": {"note": "These leave out a possible way of decomposing, which wasn't searched.", "r²SCAN+rVV10": ["stays", "stays", "stays but may not fill its layer"], "rev-vdW-DF2": ["stays but may not fill its layer", "stays but may not fill its layer", "stays but may not fill its layer"], "optB88-vdW": ["stays but may not fill its layer", "stays but may not fill its layer", "stays but may not fill its layer"]}, "SiOCH": {"note": "These leave out its decomposition, which has no calculated rate.", "r²SCAN+rVV10": ["stays", "stays", "stays"], "rev-vdW-DF2": ["stays", "stays", "stays"], "optB88-vdW": ["stays", "stays", "stays"], "HSE06-D3(BJ)": ["stays", "stays", "stays"], "ωB97M-V": ["stays", "stays", "stays"]}}, "log10_of_the_precursor's_uptake_on_Cu(111)_over_that_on_SiOCH": {"without the inhibitor": {"r²SCAN+rVV10": [10.9, "8.8 to 10.2", "5.8 to 11.0"], "rev-vdW-DF2": [6.0, "2.7 to 7.3", "0.8 to 8.3"], "optB88-vdW": ["3.1 to 5.0", "0.7 to 5.3", "-1.4 to 6.6"], "spread": [7.8, 8.1, 7.2]}}, "at_250_C": {"the inhibitor": "By r²SCAN+rVV10, on Cu(111) the inhibitor stays, and on SiOCH it stays. On Cu(111) the layer's form lasts only if the H that it loses is carried off. On Cu(111) the layer may decompose far sooner than calculated, by a scission that wasn't searched. On Cu(111) no rate is given for the layer's loss by H₂. On SiOCH the layer that we call full hides only 20% of the face, not counting any groups of the face's own. On SiOCH no rate is given for the layer's loss by heat.", "without the inhibitor": "By r²SCAN+rVV10, on Cu(111) the precursor is taken up by reacting (Ru(tmm)(CO)₃ → Ru(tmm)(CO)₂* + CO*), at very roughly 10^3 s⁻¹, or at about 10^4 s⁻¹ if the product of another path (Ru(tmm)(CO)₃ → Ru(CO)₃* + tmm*), which can fall back, is used up at once. On Cu(111) the top is approximate, so the rate is rough. On SiOCH the precursor is taken up by reacting (O–H* + Ru(tmm)(CO)₃ → O–Ru(CO)₃(tmm·H)*), at about 10^-6 s⁻¹. On SiOCH that reaction may have an easier way than the one that is given, so the rate may be too low. Its calculated uptake is at least tenfold faster on Cu(111) by r²SCAN+rVV10 and rev-vdW-DF2, but left undecided between the two by optB88-vdW."}}, "run_times": {"about": "Measured hours of all the calculations that this pair draws on, most of which other records share. A card is a GPU.", "programs": ["dft", "dft", "PET-MAD-S 1.6.0", "dft-python", "simple-dftd3 1.7"], "r²SCAN+rVV10": {"core_hours": 2424.16, "card_hours": 0.31}, "rev-vdW-DF2": {"core_hours": 322.68}, "optB88-vdW": {"core_hours": 433.51}, "HSE06-D3(BJ)": {"core_hours": 26.96, "card_hours": 0.09}, "ωB97M-V": {"core_hours": 158.68, "card_hours": 0.18}, "searches, and other runs": {"core_hours": 1578.07, "card_hours": 0.29}}}